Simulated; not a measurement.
{"formula": "Ti2AuAl3", "space_group": "P6_3/mmc", "property": "Mössbauer parameters", "of": {"nucleus": "197Au"}, "method": {"name": "r²SCAN", "program": "dft", "known_error": "Those of linear gold(I) were 11 to 38% too small, and those of square-planar gold(III) up to 1.9 mm/s off, most of all where the measured one is near zero. These runs use the DFT code's usual PAW data, as the ground state did."}, "notes": ["The hyperfine field rests on the calculated magnetic order, leaves out its orbital and dipolar parts, which can be as large, and isn't given as a value. It has hardly been tested at this nucleus, and may be several times off.", "Spin–orbit coupling is left out, which can move the gradients at and beside Au. In our tests it moved some heavy elements' by next to nothing, and Bi's in Bi₂Se₃ by over half.", "The gradients are those of the magnetic state, whose order, uneven filling of the orbitals or slight distortion can give a site a gradient or an asymmetry that the structure's symmetry forbids.", "The line was fitted to shifts from −1.47 to +2.45 mm/s, so one outside that range may be further off.", "The remaining notes are on the crystal's structure and ground state.", "r²SCAN can give a metal moments that are too large, or that the real one lacks, and can choose the wrong order."], "caution": "The crystal's structure or ground state is in some doubt; see the notes after the results.", "values": {"sites": {"Au": {"isomer_shift_mm_per_s": null, "quadrupole_splitting_mm_per_s": 0.4, "Vzz_1e21_V_per_m2": 3.76, "asymmetry": 0, "Vzz_axis": "along c", "contact_hyperfine_field_T": null}}}, "structure": {"cell": {"a": 5.217, "c": 8.168}, "sites": [["Ti", "4f", "1/3", "2/3", 0.073], ["Au", "2a", 0, 0, 0], ["Al", "6h", 0.8276, 0.6552, 0.25]], "relaxed_in": "r²SCAN", "starting_structure": "a calculated one from the Alexandria database"}, "ground_state": {"method": "r²SCAN", "program": "dft", "energy_above_hull_meV_per_atom": 0, "magnetic_order": "ferromagnetic", "kind_of_order_is_decided_in_this_method": false}, "notes_on_the_results": {"notes": ["The parameters are for atoms at rest. Velocities are for the γ ray of 77.3 keV. The splitting has the sign of eQVzz, for the ground level's tabulated quadrupole moment Q of +547 mb (Stone, IAEA, INDC(NDS)-0833, 2021).", "At Au the isomer shift comes out as +4.26 mm/s.", "At Au the calculation gives a contact hyperfine field of −39.1 T, counted as positive along the crystal's net spin moment.", "By Löwdin's projections in the DFT code, Au's d orbitals hold 9.52 electrons, and dxy + dx²−y² − (dxz + dyz)/2 − dz² is +0.05, with z along the axis of Vzz. These counts move charge from anions to cations, so they compare only between sites with like neighbours, and to about 0.03 electron. A positive imbalance makes Vzz more positive, but uneven p orbitals, which aren't counted, often outweigh it.", "The isomer shift is against a source in Pt, from the density at the nucleus by a straight line that is fitted to the measured shifts of 12 sites. It misses those by nearly a fifth of their range, so the shift isn't given as a value.", "The remaining notes are on the crystal's structure and ground state.", "The magnetic order is undecided, since the lowest states are too close to rank with confidence."]}, "run_times": {"this_property": ["r²SCAN single point with electric field gradients (12 atoms, 1,152 k-points, spin-polarised): 67 s on 4 vCPUs (Intel Xeon).", "r²SCAN single point with electric field gradients on a coarser k-mesh as a check (12 atoms, 600 k-points, spin-polarised): 75 s on 4 vCPUs (Intel Xeon).", "r²SCAN single point (12 atoms, 864 k-points, spin-polarised): 42 s on 16 vCPUs (Intel Xeon).", "Together these used 21 vCPU-minutes."]}}